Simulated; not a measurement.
{"formula": "MnSn4Te5", "space_group": "I4", "property": "lattice thermal conductivity", "of": {"temperature_K": 300}, "method": {"name": "the phonons' Boltzmann equation with three-phonon, four-phonon and isotope scattering but none by spins, and wave-like tunnelling between branches, on forces from r²SCAN+rVV10", "program": "The DFT code, phono3py 4.13 and FourPhonon 1.3, with our own scripts for the force constants", "known_error": "In our test of r²SCAN near 300 K on 7 crystals with such strongly damped phonons, it was typically a factor of 1.4 from the measured value, and mostly too low. None of those was a metal or a magnet, or held hydrogen."}, "notes": ["The crystal is taken as perfectly ordered, and any mixing of its elements on one kind of site, as in a solid solution, would usually lower the conductivity, and greatly if their masses differ widely.", "The conductivity is a mean over directions, for the perfect lattice as it is at 0 K, whether or not that survives to this temperature.", "The force constants were fitted to the forces in 70 randomly displaced supercells, without the long-range forces of Born charges, for which the crystal's gap in r²SCAN+rVV10 is too narrow.", "The strongest bonds set the cubic forces' share, which says little of a loosely held atom.", "The carriers' medians are weighted by the heat that each mode carries, and that of the free path needn't be the product of the other two. These medians follow whichever modes still carry the heat, so more scattering can raise them.", "Branches are counted from the lowest at each wavevector.", "The phonons' mesh has 882 wavevectors, and a listed mode's share of the heat is that of all its equivalent wavevectors together. The modes nearest Γ also stand for the longer waves that the mesh misses, so their shares, and those of the lowest frequencies, depend on the mesh. The four-phonon rates are sampled at random, so the lifetime and share of a mode that is scattered mostly that way can be far off.", "Tunnelling between branches is in the conductivity, and is left out of the shares of the heat and of the medians.", "An element's sites are numbered in the order in which the structure lists them.", "The heat capacity and the diffusivity too are the vibrations' alone.", "Wavevectors q are in the reciprocal axes of the conventional cell.", "The values leave out spin–orbit coupling.", "The remaining notes are on the crystal's structure and ground state.", "r²SCAN+rVV10 can choose the wrong magnetic order, or give one to a crystal that really has none."], "caution": "Some of these results are doubtful; see the notes after them.", "structure": {"cell": {"a": 9.836, "c": 6.28}, "sites": [["Mn", "2a", 0, 0, 0], ["Sn", "8c", 0.0987, 0.299, 0.5208], ["Te", "2a", 0, 0, 0.5327], ["Te", "8c", 0.0948, 0.2834, 0.0279]], "relaxed_in": "r²SCAN+rVV10", "starting_structure": "a calculated one from the Alexandria database"}, "values": {"conductivity_W_per_m_K": 1.2, "conductivity_by_axis_W_per_m_K": {"a": 1.1, "b": 1.1, "c": 1.3}, "isotopically_pure_conductivity_W_per_m_K": 1.2, "conductivity_in_100_nm_grains_W_per_m_K": 1.0, "conductivity_by_axis_within_one_100_nm_grain_W_per_m_K": {"a": 0.95, "b": 0.95, "c": 1.2}, "frequency_below_which_heat_is_carried_in_100_nm_grains_cm-1": {"50%": 44, "90%": 98}, "percent_of_heat_by_the_lowest_three_branches_in_100_nm_grains": 50, "lattice_thermal_diffusivity_mm2_per_s": 0.86, "isochoric_heat_capacity_MJ_per_m3_K": 1.34, "heat_carriers": {"median_free_path_nm": 5.2, "median_speed_km_per_s": 1.4, "median_lifetime_ps": 3.1, "percent_of_heat_capacity_that_carries_half_the_heat": 3.0}, "frequency_below_which_heat_is_carried_cm-1": {"50%": 39, "90%": 94}, "percent_of_heat_by_frequency_cm-1": {"0 to 20": 28, "20 to 40": 23, "40 to 60": 19, "60 to 80": 12, "80 to 100": 11, "100 to 120": 5, "over 120": 2}, "percent_of_heat_by_branch": {"1": 26, "2": 21, "3": 11, "4": 5, "5": 3, "6": 2, "7 to 30": 33}, "modes_that_carry_the_most_heat": [{"branch": 1, "at": "q = (1/7, 0, 0)", "equivalent_wavevectors": 4, "frequency_cm-1": 7, "speed_km_per_s": 1.5, "lifetime_ps": 160, "percent_of_heat": 4.8}, {"branch": 2, "at": "q = (1/7, 0, 0)", "equivalent_wavevectors": 4, "frequency_cm-1": 10, "speed_km_per_s": 2.9, "lifetime_ps": 33, "percent_of_heat": 3.5}, {"branch": 1, "at": "q = (1/7, 0, 1/9)", "equivalent_wavevectors": 8, "frequency_cm-1": 13, "speed_km_per_s": 2.3, "lifetime_ps": 26, "percent_of_heat": 3.5}, {"branch": 1, "at": "q = (0, 0, 1/9)", "equivalent_wavevectors": 2, "frequency_cm-1": 8, "speed_km_per_s": 1.4, "lifetime_ps": 120, "percent_of_heat": 1.9}, {"branch": 1, "at": "q = (1/7, 1/7, 0)", "equivalent_wavevectors": 4, "frequency_cm-1": 10, "speed_km_per_s": 1.4, "lifetime_ps": 82, "percent_of_heat": 1.9}, {"branch": 2, "at": "q = (0, 0, 1/9)", "equivalent_wavevectors": 2, "frequency_cm-1": 9, "speed_km_per_s": 1.3, "lifetime_ps": 100, "percent_of_heat": 1.5}, {"branch": 1, "at": "q = (1/7, 1/7, 1/9)", "equivalent_wavevectors": 8, "frequency_cm-1": 17, "speed_km_per_s": 2.7, "lifetime_ps": 7.6, "percent_of_heat": 1.2}, {"branch": 3, "at": "q = (1/7, 0, 0)", "equivalent_wavevectors": 4, "frequency_cm-1": 20, "speed_km_per_s": 4.1, "lifetime_ps": 5.6, "percent_of_heat": 1.2}], "heat_capacity_weighted_anharmonic_linewidth_percent_of_frequency": 7.7, "that_linewidth_without_four_phonon_scattering_percent": 5.0, "cubic_forces_at_classical_thermal_displacements_percent_of_harmonic": 25, "four_phonon_percent_of_heat_carrying_phonons_scattering": 21, "tunnelling_percent_of_conductivity": 28}, "ground_state": {"method": "r²SCAN+rVV10", "program": "dft", "energy_above_hull_meV_per_atom": 30, "magnetic_order": "antiferromagnetic"}, "notes_on_the_results": {"notes": ["The forces are those of the antiferromagnetic state that was calculated, at 0 K. Its spins then have less symmetry than the crystal, so the fit averages the force constants over their domains, and misses the harmonic forces by 3.4%. Heat that the spins carry is left out, and so is their scattering of phonons. That scattering would lower the lattice's part, above all where the spins are disordered. In our test at 300 K, MnF₂, MnO and MnTe, and NiO and Fe₂O₃ with a U, came out at 0.7 to 1.4 times their measured conductivities, but Cr₂O₃ at 3.4 times.", "The conductivity would be 25% higher without four-phonon scattering, and 1% lower in the relaxation-time approximation.", "Our own correction for the longest sound waves, which phono3py's mesh samples poorly, gives 7% of the conductivity.", "The grains' walls are taken to scatter every phonon. The conductivity in grains includes 0.33 W/(m K) of tunnelling, which was calculated again with the walls' scattering added to the modes' widths. The values by axis within one grain include tunnelling.", "Tunnelling isn't calculated again for the mean values without four-phonon scattering and with one isotope of each element, but is held at 0.33 W/(m K).", "By the fitted force constants, the lowest optical mode at Γ is 44 cm⁻¹, moving the atoms mostly along c, with 60% of its kinetic energy on Sn and 40% on Te (40% on Te2); and the lowest mode of the waves that double the cell, at q = (1/2, 0, 1/2), is 25 cm⁻¹, moving the atoms mostly along c, with 71% of its kinetic energy on Te (59% on Te1 and 12% on Te2) and 23% on Mn. Under 40 cm⁻¹ the fit can be off by tens of cm⁻¹, and can hide a weak instability. A mode can be low because its atoms are heavy, so these shares needn't show which atom is held most loosely.", "At 300 K its phonons are strongly damped. Heat then also shifts their frequencies, which is left out, and can change the value by a third or more.", "The fitted force constants give no imaginary phonon.", "Its harmonic spectrum, by frozen waves, leaves it unsettled whether any mode is imaginary.", "The remaining notes are on the crystal's structure and ground state.", "The ground state's band edges weren't searched for again with spin–orbit coupling, so its gap with that may be too wide.", "Calculated moments can open a gap as narrow as this crystal's in one that is really a metal, as r²SCAN's do in TaSe₂, though a real gap may also be wider."]}, "run_times": {"this_property": ["Drawing of randomly displaced supercells: 1 s on 4 vCPUs (AMD EPYC).", "r²SCAN+rVV10 single point, 74 runs (spin-polarised): from 66 s (60 atoms, 18 k-points) to 6.8 min (80 atoms, 16 k-points) on 16 vCPUs, summing to 3.4 h.", "phono3py and FourPhonon, phonon Boltzmann transport with three-phonon scattering and randomly sampled four-phonon processes, after a fit of force constants to given forces (10 atoms, 882 three-phonon q-points): 3.0 min on 16 vCPUs (Intel Xeon).", "Together these used 55 vCPU-hours."]}}